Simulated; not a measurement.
{"formula": "Hf2V3Mn", "space_group": "R-3m", "property": "Bader charges", "method": {"name": "r²SCAN, with Bader's analysis of the density", "program": "our DFT code", "known_error": "In our tests on over 100 crystals, our DFT code's and VASP's mean charges of an element differed by 0.01 e in the median, and by about 0.3 e at most, in perchlorates, where our DFT code's match a calculation with all the electrons."}, "notes": ["A Bader charge is not an oxidation state: in a salt it's usually smaller, and in an alloy it also counts how the atoms share the space.", "Our own script averages the atoms' charges, and gives any maximum of the density on a bond between two like atoms of a non-metal or metalloid to those atoms.", "Electrons between the atoms, as in an electride, count as an atom's unless the density has a maximum there.", "The values leave out spin–orbit coupling.", "The remaining notes are on the crystal's structure and ground state.", "r²SCAN can give a metal moments that are too large, or that the real one lacks, and can choose the wrong order."], "values": {"mean_charges_e": {"Hf": 1.02, "V": -0.25, "Mn": -1.29}, "mean_basin_volumes_Å3": {"Hf": 16.2, "V": 15.5, "Mn": 18.4}}, "structure": {"cell": {"a": 5.21, "c": 12.416}, "sites": [["Hf", "6c", 0, 0, 0.3748], ["V", "9d", 0.5, 0, 0.5], ["Mn", "3a", 0, 0, 0]], "relaxed_in": "r²SCAN", "starting_structure": "a calculated one from the Alexandria database"}, "ground_state": {"method": "r²SCAN", "program": "our DFT code", "energy_above_hull_meV_per_atom": 0, "magnetic_order": "ferrimagnetic"}, "run_times": {"this_property": ["Our DFT code, r²SCAN single point with Bader charges (6 atoms, 1,024 k-points, spin-polarised): 73 s on 4 vCPUs (AMD EPYC)."]}}